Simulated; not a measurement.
{"formula": "RaSrCu3AmO7", "space_group": "Pmm2", "property": "electric field gradients and quadrupole couplings", "method": {"name": "r²SCAN+U (U = 3 eV on Cu)", "program": "dft", "known_error": "In our tests on 74 crystals, none a known magnet or with a U, 83 quadrupole couplings lay typically 10% from the measured ones, but small ones can be far off, and in four salts with nearly degenerate d orbitals Fe's Mössbauer splittings were mostly 1.6 to 3 times too large."}, "notes": ["The gradients are for atoms at rest. Vzz is the tensor's principal value of largest size. A coupling is the size of eQVzz/h, for the isotope's tabulated quadrupole moment Q (Stone, IAEA, INDC(NDS)-0833, 2021). A site's number counts its element's sites in the structure's order.", "Spin–orbit coupling is left out, which can move the gradients at and beside Am. In our tests it moved some heavy elements' by next to nothing, and Bi's in Bi₂Se₃ by over half.", "We haven't compared a gradient at Ra with measurement, so the known error doesn't cover it.", "The gradients are those of the magnetic state, whose order, uneven filling of the orbitals or slight distortion can give a site a gradient or an asymmetry that the structure's symmetry forbids. Where it makes a site's atoms differ, the largest is given. An NQR line leaves out the hyperfine field of that order, which would split it.", "The remaining notes are on the crystal's structure and ground state.", "Nearly all the compounds of Am and Ra from which the hull is built are copies of like elements' compounds, so a missing competing phase is likelier than usual.", "A partly filled 5f shell has several states in r²SCAN, and a calculation can end in one that is up to 0.1 eV per atom above the lowest, with another gap and another ranking of the magnetic orders. In our tests against measurement, r²SCAN bound trivalent americium too weakly, by about 0.8 eV for each Am atom, and tetravalent by 0.4. So it can make americium divalent where it really isn't.", "The ground state's moments on americium are the spins alone, without the orbital moments that spin–orbit coupling brings. In trivalent americium, the usual kind, the orbital moment cancels the spin, so americium may really have no moment.", "r²SCAN puts the filled 5f levels of americium too high and the empty ones too low, which can close a gap.", "r²SCAN+U can choose the wrong magnetic order, or give one to a crystal that really has none."], "caution": "Some of these results are doubtful; see the notes after them.", "values": {"sites": {"Ra": {"Vzz_1e21_V_per_m2": 29.2, "asymmetry": 0.4}, "Sr": {"Vzz_1e21_V_per_m2": -5.98, "asymmetry": 0.76, "isotope": "87Sr", "quadrupole_coupling_size_MHz": 44.1, "highest_NQR_line_MHz": 7.0}, "Cu1": {"Vzz_1e21_V_per_m2": 5.36, "asymmetry": 0.08, "Vzz_axis": "along b (towards a neighbouring O)", "isotope": "63Cu", "quadrupole_coupling_size_MHz": 28.5, "highest_NQR_line_MHz": 14.3}, "Cu2": {"Vzz_1e21_V_per_m2": -14.5, "asymmetry": 0.03, "Vzz_axis": "along c (towards a neighbouring O)", "isotope": "63Cu", "quadrupole_coupling_size_MHz": 77.2, "highest_NQR_line_MHz": 38.6}, "Cu3": {"Vzz_1e21_V_per_m2": -10.3, "asymmetry": 0.02, "Vzz_axis": "along c", "isotope": "63Cu", "quadrupole_coupling_size_MHz": 55.0, "highest_NQR_line_MHz": 27.5}, "Am": {"Vzz_1e21_V_per_m2": null}, "O1": {"Vzz_1e21_V_per_m2": 8.46, "asymmetry": 0.13, "isotope": "17O", "quadrupole_coupling_size_MHz": 5.24, "highest_NQR_line_MHz": 1.57}, "O2": {"Vzz_1e21_V_per_m2": 9.01, "asymmetry": 0.21, "isotope": "17O", "quadrupole_coupling_size_MHz": 5.58, "highest_NQR_line_MHz": 1.66}, "O3": {"Vzz_1e21_V_per_m2": 17.9, "asymmetry": 0.42, "isotope": "17O", "quadrupole_coupling_size_MHz": 11.1, "highest_NQR_line_MHz": 3.23}, "O4": {"Vzz_1e21_V_per_m2": 7.46, "asymmetry": 0.0, "isotope": "17O", "quadrupole_coupling_size_MHz": 4.62, "highest_NQR_line_MHz": 1.39}, "O5": {"Vzz_1e21_V_per_m2": 8.08, "asymmetry": 0.08, "isotope": "17O", "quadrupole_coupling_size_MHz": 5.0, "highest_NQR_line_MHz": 1.5}, "O6": {"Vzz_1e21_V_per_m2": 12.6, "asymmetry": 0.24, "isotope": "17O", "quadrupole_coupling_size_MHz": 7.79, "highest_NQR_line_MHz": 2.31}, "O7": {"Vzz_1e21_V_per_m2": 11.4, "asymmetry": 0.41, "isotope": "17O", "quadrupole_coupling_size_MHz": 7.06, "highest_NQR_line_MHz": 2.05}}}, "structure": {"cell": {"a": 3.799, "b": 3.932, "c": 11.691}, "sites": [["Ra", "1a", 0, 0, 0], ["Sr", "1a", 0, 0, 0.3524], ["Cu", "1d", 0.5, 0.5, 0.1828], ["Cu", "1d", 0.5, 0.5, 0.5209], ["Cu", "1d", 0.5, 0.5, 0.8182], ["Am", "1a", 0, 0, 0.669], ["O", "1b", 0, 0.5, 0.5478], ["O", "1b", 0, 0.5, 0.7918], ["O", "1c", 0.5, 0, 0.1908], ["O", "1c", 0.5, 0, 0.5461], ["O", "1c", 0.5, 0, 0.7914], ["O", "1d", 0.5, 0.5, 0.0226], ["O", "1d", 0.5, 0.5, 0.341]], "relaxed_in": "r²SCAN+U (U = 3 eV on Cu)", "starting_structure": "a guess, made by putting other elements into another crystal's structure, with its cell estimated from like compounds, by learned potentials and a fit to DFT's volumes"}, "ground_state": {"method": "r²SCAN+U", "program": "dft", "energy_above_hull_meV_per_atom": 88, "magnetic_order": "antiferromagnetic"}, "notes_on_the_results": {"notes": ["In 10²¹ V/m², Vzz comes out as −20.8 (asymmetry 0.92) at Am. That isn't given as a value, since the f shell may be partly filled, and this calculation can't be relied on for which of its orbitals are filled.", "By Löwdin's projections, Cu1's d orbitals hold 9.35 electrons, and dxy + dx²−y² − (dxz + dyz)/2 − dz² is +0.19, with z along the axis of Vzz; Cu2's d orbitals hold 9.30 electrons, and dxy + dx²−y² − (dxz + dyz)/2 − dz² is −0.54, with z along the axis of Vzz; Cu3's d orbitals hold 9.33 electrons, and dxy + dx²−y² − (dxz + dyz)/2 − dz² is −0.54, with z along the axis of Vzz. These counts move charge from anions to cations, so they compare only between sites with like neighbours, and to about 0.03 electron. A positive imbalance makes Vzz more positive, but uneven p orbitals, which aren't counted, often outweigh it.", "At Ra, Sr, O1, O2, O3, O4, O5, O6 and O7, a coarser mesh of k-points may change the gradient by up to a quarter, or by 0.04 × 10²¹ V/m² where it is small.", "Where the asymmetry is near 1, Vzz's sign and axis say little.", "The remaining notes are on the crystal's structure and ground state.", "One compound that might be among its lowest competing phases, Ra₈Sr₂Cu₁₅Am₅O₃₅ (structure by analogy, space group Pmm2, with 65 atoms in its primitive cell), went uncalculated, so the energy above the hull may be too low.", "The electrons with a U may settle in several states, and this is the lowest that a search found in this cell.", "The crystal comes out as a metal with its U, which suits insulators: a U favours moments, and an order of charges or orbitals that would open a gap can be missed."]}, "run_times": {"this_property": ["r²SCAN+U single point with electric field gradients, 2 runs (26 atoms, spin-polarised): 4.4 min (320 k-points) and 10 min (144 k-points) on 16 vCPUs.", "r²SCAN+U single point (26 atoms, 384 k-points, spin-polarised): 16 min on 16 vCPUs (Intel Xeon).", "Together these used 8.2 vCPU-hours."]}}